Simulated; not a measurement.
{"formula": "MgRuAl", "space_group": "I4mm", "property": "relaxed structure and formation energy", "method": {"name": "r²SCAN", "program": "dft", "known_error": "On alloys and other crystals with few anions or none in our tests, it missed measured formation enthalpies by 0.05 eV per atom and volumes by 1.5% on average. Its competing phases and elements may have used any of our builds. Put on one zero, their energies agreed within 0.13 meV per atom in nine of ten, but about one magnetic run in fifty ended in another state."}, "notes": ["A learned potential took the relaxation's first steps, and DFT finished it. No distortion of lower symmetry was looked for, except any that an order of spins or orbitals brings, so the crystal may be unstable against one.", "The hull is built from a list of measured and predicted phases of these elements, in the same method. Most of those were relaxed by a learned potential and then loosely by DFT, which in a few left the potential's cell as it was.", "In our tests the cohesive energies of 22 transition metals missed by 0.4 eV per atom on average, and a compound carries its elements' errors in proportion.", "The states at the Fermi level are averaged over about 0.1 eV.", "The formation energy is relative to hcp Mg, hcp Ru and fcc Al.", "Our list of phases has no other structure of this formula, so none was compared."], "values": {"formation_energy_eV_per_atom": -0.371, "energy_above_hull_meV_per_atom": 106, "cohesive_energy_eV_per_atom": 4.24, "band_gap_eV": 0.0, "states_at_fermi_level_per_eV_per_atom": 0.36, "unenhanced_sommerfeld_coefficient_mJ_per_K2_per_mol_of_atoms": 0.85, "density_g_per_cm3": 5.48, "volume_Å3_per_atom": 15.39, "magnetic_order": "none", "dimensions_of_bonding": 3, "is_polar": true, "nearest_neighbours_Å": {"Ru–Al": 2.5, "Mg–Al": 2.72}, "neighbours": {"Mg": "5 Al (1 at 2.72 and 4 at 2.93 Å), 5 Ru (4 at 2.76 and 1 at 3.00 Å) and 4 Mg at 3.17 Å", "Ru": "4 Al at 2.50 Å, 5 Mg (4 at 2.76 and 1 at 3.00 Å) and 4 Ru at 3.17 Å", "Al": "4 Ru at 2.50 Å and 5 Mg (1 at 2.72 and 4 at 2.93 Å)"}, "shortest_distances_of_other_pairs_Å": {"Al–Al": 3.17}, "lowest_mixture_of_other_formulas": [{"formula": "MgRu5Al6", "space_group": "Immm", "share_of_atoms": 0.667, "formation_energy_eV_per_atom": -0.687, "structure_is_by_analogy": true}, {"formula": "Mg", "share_of_atoms": 0.194}, {"formula": "Mg3Ru2", "space_group": "P4_132", "share_of_atoms": 0.139, "formation_energy_eV_per_atom": -0.138, "structure_is_from": "the Materials Project"}], "energy_above_that_mixture_meV_per_atom": 106}, "structure": {"cell": {"a": 3.167, "c": 9.21}, "sites": [["Mg", "2a", 0, 0, 0], ["Ru", "2a", 0, 0, 0.3253], ["Al", "2a", 0, 0, 0.7044]], "relaxed_in": "r²SCAN", "before_relaxation": {"source": "a calculated one from the Alexandria database", "space_group": "I4mm", "cell": {"a": 3.192, "c": 9.266}, "sites": [["Mg", "2a", 0, 0, 0], ["Ru", "2a", 0, 0, 0.3245], ["Al", "2a", 0, 0, 0.7039]]}}, "notes_on_the_results": {"notes": ["No lower state came from starting with parallel spins."]}, "run_times": {"relaxation_and_ground_state": ["The learned potential PET-MAD, first guess at the structure, which DFT may not use (3 atoms): 8 s on 4 vCPUs (AMD EPYC).", "r²SCAN single point, 4 runs (3 atoms): from 4 s (800 k-points, light settings) to 7 s (800 k-points, spin-polarised, light settings) on 4 vCPUs (Intel Xeon), summing to 22 s.", "r²SCAN relaxation (3 atoms, 800 k-points, 6 steps): 8 s on 4 vCPUs (Intel Xeon).", "r²SCAN relaxation (3 atoms, 4,608 k-points, 6 steps): 6 s on 16 vCPUs (Intel Xeon).", "r²SCAN single point with band energies (3 atoms, 864 k-points, bands at 387 k-points): 12 s on 4 vCPUs (Intel Xeon).", "Together these used 4.9 vCPU-minutes."]}}